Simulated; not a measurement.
{"material": "amorphous Sb₁₈Te₄₈.₄Se₃₃.₆", "family": "chalcogenide glasses", "design": {"Ge": 0, "As": 0, "Sb": 18, "Si": 0, "Ga": 0, "chalcogens": {"Te": 59, "Se": 41}}, "nominal_atomic_percent": {"Sb": 18, "Te": 48.38, "Se": 33.62}, "method": "One small cell of this glass, which a learned potential quenched from the melt. r²SCAN-D3 in the DFT code relaxed the atoms without spin, in a cell whose volume the potential had set, and HSE06 was run on the result. A gap lies between a cell's highest filled and lowest empty levels at Γ. The gap without tail states leaves about four orbitals per hundred atoms out of each band. The formation energy is from the elements' crystals, with no correction. The quench is many orders of magnitude faster than any real melt's, and the glass has no hydrogen or pores, so a deposited film may be denser or lighter. This composition may crystallise or unmix when it is really melted. In tests r²SCAN-D3 lowered the potential's resting cells by 20 to 75 meV/atom, so the potential's structures are approximate. No glass with Sb and without Ge was compared with measurements. In such selenides this potential has given Sb four Se at 2.72 Å, where measured Ge–Ga–Sb–Se glasses have three at 2.58 Å, so this network may be its artefact.", "check_against_measurements": "None of these values has been checked against measurements.", "atoms_in_the_cell": {"Sb": 14, "Se": 27, "Te": 39}, "shows_crystalline_order": false, "formation_energy_ev_per_atom": -0.014, "r2scan_gap_ev": 0.663, "r2scan_gap_without_tail_states_ev": 1.035, "hse06_gap_ev": 0.989, "hse06_gap_without_tail_states_ev": 1.399, "relaxation": {"converged": true, "steps": 28, "energy_change_ev": -4.51, "largest_force_left_ev_per_angstrom": 0.051}, "structure_from_the_learned_potential": {"cubic_cell_side_angstrom": 13.862, "positions_angstrom": {"Sb": [[8.859, 0.517, 7.592], [10.158, 3.738, 0.415], [6.969, 11.443, 8.252], [10.28, 0.023, 13.323], [7.64, 1.511, 2.578], [11.863, 4.523, 7.315], [2.188, 8.206, 1.131], [9.376, 7.595, 1.71], [5.751, 6.796, 0.44], [11.984, 7.17, 12.543], [6.101, 8.523, 4.271], [12.656, 1.009, 6.638], [7.184, 2.064, 12.301], [1.827, 10.985, 8.505]], "Se": [[12.124, 9.644, 8.76], [11.832, 5.668, 10.217], [9.681, 2.543, 11.744], [4.666, 10.517, 5.677], [9.193, 4.518, 7.407], [5.434, 12.688, 9.987], [4.67, 9.041, 1.165], [13.537, 10.579, 7.083], [9.513, 6.339, 13.142], [12.099, 3.063, 5.143], [8.609, 2.833, 4.607], [11.671, 2.169, 8.77], [6.952, 13.16, 6.291], [7.69, 13.558, 13.333], [7.294, 8.801, 10.356], [1.322, 10.706, 1.453], [7.5, 3.577, 0.911], [2.248, 12.307, 12.004], [6.837, 6.267, 2.802], [7.105, 7.552, 6.485], [12.049, 6.988, 5.921], [10.633, 13.441, 5.891], [2.237, 7.724, 3.82], [10.863, 11.395, 0.534], [9.179, 12.394, 9.249], [10.388, 1.268, 1.79], [5.625, 12.341, 3.014]], "Te": [[13.281, 4.886, 13.833], [13.096, 6.078, 2.597], [8.678, 9.82, 4.188], [1.253, 5.077, 6.631], [7.952, 11.559, 2.157], [0.589, 2.536, 2.042], [7.68, 9.954, 12.59], [3.408, 5.153, 0.807], [13.395, 12.998, 3.867], [3.084, 5.264, 3.609], [1.607, 8.277, 11.955], [4.884, 2.332, 3.735], [0.576, 4.737, 10.611], [3.335, 8.941, 7.209], [10.421, 5.289, 3.095], [6.129, 1.263, 9.536], [0.068, 0.342, 0.431], [6.376, 3.372, 5.841], [12.551, 13.443, 10.383], [4.365, 12.659, 0.8], [5.009, 6.116, 6.751], [13.324, 1.76, 11.993], [0.924, 10.586, 3.97], [3.449, 4.288, 11.299], [13.709, 11.304, 11.765], [12.126, 8.634, 1.592], [3.65, 10.088, 11.396], [1.479, 6.771, 8.841], [3.167, 1.575, 11.771], [5.199, 7.351, 10.815], [6.388, 4.774, 10.242], [10.462, 8.428, 7.227], [1.814, 1.183, 8.55], [4.181, 1.55, 0.574], [9.055, 5.739, 9.614], [10.432, 10.313, 12.127], [2.882, 13.072, 6.901], [1.737, 0.838, 3.991], [3.259, 3.274, 7.394]]}}, "structure_relaxed_by_dft": {"cubic_cell_side_angstrom": 13.862, "positions_angstrom": {"Sb": [[8.864, 0.672, 7.442], [10.128, 4.155, 0.341], [7.227, 11.356, 8.214], [10.273, 0.475, 13.275], [7.869, 1.516, 2.432], [12.073, 4.58, 7.393], [2.129, 7.986, 0.98], [9.248, 8.111, 1.93], [5.848, 6.494, 0.29], [11.822, 7.391, 12.58], [5.539, 8.639, 3.779], [12.435, 0.952, 6.462], [6.651, 2.082, 12.532], [1.437, 10.97, 8.764]], "Se": [[11.968, 9.644, 8.943], [11.88, 5.892, 10.281], [9.953, 2.702, 11.928], [4.405, 10.527, 6.413], [9.48, 4.951, 7.07], [5.767, 12.135, 10.334], [4.596, 8.781, 0.61], [12.764, 11.635, 7.939], [9.42, 6.487, 13.124], [12.241, 3.214, 5.158], [8.615, 2.779, 4.641], [11.326, 1.823, 8.644], [6.74, 13.069, 6.399], [7.746, 13.709, 13.345], [6.913, 8.884, 10.695], [1.398, 10.492, 1.337], [7.539, 3.699, 0.948], [2.488, 12.162, 11.945], [6.677, 6.465, 2.776], [6.661, 7.681, 6.014], [12.735, 6.956, 6.119], [10.368, 13.543, 5.568], [3.105, 7.631, 3.96], [11.082, 11.062, 0.268], [9.27, 12.672, 9.184], [10.502, 1.419, 1.88], [5.638, 12.272, 2.983]], "Te": [[13.352, 5.328, 0.121], [12.871, 6.08, 2.826], [8.898, 9.999, 4.168], [1.553, 5.091, 6.774], [8.068, 11.759, 2.23], [0.555, 2.34, 2.228], [7.298, 9.841, 13.168], [3.524, 4.848, 0.734], [13.453, 12.676, 3.857], [3.587, 5.009, 3.549], [1.562, 8.216, 11.987], [4.908, 2.198, 3.515], [0.355, 4.866, 10.648], [2.352, 9.012, 6.9], [10.162, 5.755, 3.258], [5.537, 0.776, 9.947], [0.093, 0.143, 0.476], [6.346, 2.944, 5.814], [12.794, 13.636, 10.344], [4.354, 12.404, 0.789], [5.46, 5.604, 6.717], [13.747, 1.888, 12.181], [1.065, 10.394, 3.899], [3.702, 4.02, 11.297], [13.826, 11.644, 12.118], [12.013, 8.921, 1.559], [3.541, 9.929, 11.085], [1.831, 6.676, 9.041], [2.808, 1.436, 11.194], [5.453, 6.769, 10.393], [7.384, 4.802, 10.364], [10.919, 8.494, 6.922], [1.396, 1.209, 8.583], [4.329, 1.299, 0.35], [8.982, 6.605, 8.911], [9.836, 10.228, 12.071], [3.044, 12.738, 7.249], [1.8, 0.595, 3.931], [3.191, 2.97, 7.316]]}}, "run_times": ["a learned potential's quench at 0.5 K/ps in LAMMPS, 4 melts to a run, 4 runs (399 to 401 atoms): 4,435 to 6,741 s each on 4 vCPUs (AMD EPYC).", "a learned potential's quench of 6 small cells in LAMMPS (80 atoms): 266 s on 4 vCPUs (AMD EPYC).", "r²SCAN-D3 relaxation, 6 runs (77 to 80 atoms): 111 to 941 s each on 16 vCPUs (AMD EPYC, Intel Xeon).", "r²SCAN-D3 single point, 6 runs (77 to 80 atoms): 8 to 38 s each on 16 vCPUs (AMD EPYC, Intel Xeon).", "HSE06 single point, 6 runs (77 to 80 atoms): 30 to 93 s each on 16 vCPUs (AMD EPYC, Intel Xeon)."]}